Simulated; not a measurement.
{"formula": "CaPdAg3", "space_group": "P2_1/m", "property": "optical response and colour of a metal", "method": {"name": "r²SCAN", "program": "dft", "known_error": "In our tests on 21 metals, its reflectance near 633 nm missed the measured one by 4 percentage points in the median, but by 19 to 28 in copper, TiN and AuAl₂, and in an earlier test by 38 in VN."}, "notes": ["The spectrum is that of independent particles, without local fields or spin–orbit coupling. The free electrons' damping isn't calculated, but taken as 0.1 eV. The transitions between bands are smeared by 0.1 eV, and their lifetimes, which would smooth peaks and dips, are left out.", "A reflectance is a flat surface's at normal incidence, and the colour is that of its mirror reflection in daylight. They and ε are means over polarisations. The film is free-standing and has that mean ε, and the sunlight is AM1.5G. The sphere is far smaller than the wavelength, and a value for a range is a mean over photon energy.", "r²SCAN puts the filled d bands of Ag too high, so any transitions from them begin too low, in a true metal by some tenths of an eV.", "The lowest plasmon is taken as the first energy at which ε₁ rises through zero with an ε₂ under 2, or under 5 if that zero is sharp. The strongest peak of energy loss can lie far higher. Over 8 eV ε₁ often grazes zero, so the plasmon can be many eV wide, and another zero could have counted. Its energy hasn't been tested against measurement."], "values": {"unscreened_plasma_energy_of_free_electrons_eV": 5.34, "least_unscreened_plasma_energy_over_polarisations_eV": 5.09, "polarisation_of_plasmon_and_onset": "none, as they are those of the mean ε", "lowest_plasmon_eV": 8.52, "interband_onset_eV": null, "reflectance_percent": {"450 nm": 49, "550 nm": 57, "633 nm": 69, "650 nm": 71}, "permittivity_at_633_nm": {"ε1": -8.7, "ε2": 7.3}, "interband_ε2": {"0.5 eV": 56, "0.75 eV": 38, "1 eV": 28, "1.25 eV": 17, "1.5 eV": 11, "2 eV": 6.9, "3 eV": 6.0, "5 eV": 5.0}, "plasmonic_quality_−ε1/ε2_at_633_nm": 1.2, "colour_CIELAB": {"L*": 81, "a*": 5, "b*": 9, "C*": 10}, "sunlight_absorbed_by_an_opaque_piece_percent": 30, "daylight_through_a_10_nm_film_percent": 46, "width_of_hyperbolic_range_eV": 0.0, "absorption_of_a_small_sphere_in_water_um2_per_um3": {"400 to 700 nm": 35, "700 to 1350 nm": 4.3}, "mean_interband_ε2_from_800_to_2500_nm": 28}, "structure": {"cell": {"a": 6.425, "b": 4.374, "c": 6.736, "beta": 92.74}, "sites": [["Ca", "2e", 0.2315, 0.25, 0.2349], ["Pd", "2e", 0.0554, 0.25, 0.8314], ["Ag", "2e", 0.4407, 0.25, 0.6636], ["Ag", "2e", 0.6709, 0.25, 0.0574], ["Ag", "2e", 0.8348, 0.25, 0.4507]], "relaxed_in": "r²SCAN", "starting_structure": "a calculated one from the Alexandria database"}, "ground_state": {"method": "r²SCAN", "program": "dft", "energy_above_hull_meV_per_atom": 65, "magnetic_order": "none"}, "notes_on_the_results": {"notes": ["The free electrons' plasma energy is 5.34 eV (5.6 along b, 5.4 at 43° from a and 5.1 at 46° from c). The mean ε₁ first rises through zero at 3.92 eV, but with an ε₂ of 4.5 that is too damped to count as a plasmon. With such a loss a zero counts only if its width is under a fifth of its energy, and this one's width is 3.30 eV. The lowest zero that is sharp, or has little loss, is the plasmon at 8.52 eV.", "The mean ε₂ of the transitions between bands is already over 1 at 0.3 eV, the lowest energy that is looked at, so no onset is given. A clear window, in which it stays under 1 just above the plasmon, is looked for only where the plasmon lies under 5 eV.", "At 633 nm, depending on the polarisation, the reflectance runs from 65 to 74%, a contrast of 9 points.", "Between 0.5 and 5 eV, a small sphere of it in water absorbs with its most prominent peak at 3.48 eV, where its cross-section for each volume is 68 μm² per μm³ and ε is −1.9 + 4.4i for the polarisation that absorbs most. The sphere's plasmon needs ε₁ near −3.5 and a small ε₂.", "From 3.82 eV to 4.91 eV, ε₁ is negative for one polarisation and positive for another, and that is the widest of several such stretches. But to count as hyperbolic it has to be larger in size than ε₂ in both, and no such range is 0.05 eV wide. Within that stretch it comes nearest at 4.52 eV, where ε is −0.36 + 5.2i at 33° from a and 0.37 + 5.2i along b."]}, "run_times": {"this_property": ["r²SCAN single point with independent-particle optics (10 atoms, 320 k-points, 80-point k-mesh for the optics, 164 bands, k·p interpolation between the k-points): 36 s on 16 vCPUs (AMD EPYC)."]}}